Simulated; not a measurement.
{"formula": "Sb2S3", "space_group": "P2_1/c", "property": "Seebeck coefficient against doping and temperature", "of": {"carriers": "electrons"}, "method": {"name": "Boltzmann equation at a constant relaxation time, on r²SCAN's bands with spin–orbit coupling and without rVV10", "program": "The DFT code and BoltzTraP2 26.3.1", "known_error": "In our only tests with gaps over 1 eV in r²SCAN, on three oxides and TiCoSb, whose gaps reach 2.2 eV, it fell short of all 14 measured coefficients, typically by a third. Our checks add no k-points between the lines that a note describes, so a value can occasionally be off by several times what they show, above all where many bands cross near an edge, as in a supercell."}, "notes": ["Each mass is that of one parabolic band with as many electrons and the same conductivity or Seebeck coefficient.", "The values without an axis are for grains of all orientations side by side. In so low a symmetry the axes are the conductivity's principal ones, which are found anew at each doping and temperature.", "While one sign of carrier conducts, the coefficient depends on how the relaxation time changes with energy, and not on its length. The second set of values has scattering in proportion to the density of states, which in doped crystals missed measurements by more, nearly always falling short, and sometimes had the wrong sign.", "Doping only moves the Fermi level in the static crystal's bands, which is crude at 10²¹ per cm³. Phonon drag and polarons are left out, and whether the crystal can be so doped or so heated isn't calculated.", "The remaining notes are on the crystal's structure and ground state.", "The gap in r²SCAN+rVV10 is typically 20 to 30% too narrow, by our tests."], "caution": "Some of these results are doubtful; see the notes after them.", "structure": {"cell": {"a": 4.248, "b": 9.823, "c": 13.172, "beta": 108.32}, "sites": [["Sb", "4e", 0.1125, 0.1781, 0.4885], ["Sb", "4e", 0.3911, 0.1751, 0.7625], ["S", "4e", 0.0843, 0.6071, 0.6017], ["S", "4e", 0.3576, 0.1018, 0.348], ["S", "4e", 0.4101, 0.7072, 0.3767]], "relaxed_in": "r²SCAN+rVV10", "starting_structure": "a calculated one from the Open Quantum Materials Database"}, "values": {"net_doping_per_cm3": [1e+18, 1e+19, 1e+20, 1e+21], "seebeck_coefficient_microvolt_per_K": {"300 K": [-505, -311, -147, -58], "600 K": [-632, -434, -248, -107], "900 K": [-702, -504, -311, -143]}, "seebeck_coefficient_with_scattering_by_density_of_states_microvolt_per_K": {"300 K": [-427, -233, -68, -31], "600 K": [-539, -342, -158, -69], "900 K": [-617, -419, -230, -102]}, "seebeck_coefficient_by_axis_microvolt_per_K": {"best conducting": {"300 K": [-500, -305, -135, -45], "600 K": [-612, -414, -226, -98], "900 K": [-682, -485, -292, -139]}, "second": {"300 K": [-517, -323, -162, -61], "600 K": [-662, -465, -278, -103], "900 K": [-722, -524, -328, -156]}, "third": {"300 K": [-516, -324, -171, -76], "600 K": [-659, -462, -276, -125], "900 K": [-727, -529, -335, -138]}}, "conductivity_over_relaxation_time_1e18_per_ohm_m_s": {"300 K": [0.028, 0.28, 2.4, 14], "600 K": [0.02, 0.2, 1.9, 14], "900 K": [0.017, 0.16, 1.6, 14]}, "conductivity_over_relaxation_time_by_axis_1e18_per_ohm_m_s": {"best conducting": {"300 K": [0.056, 0.55, 4.6, 20], "600 K": [0.036, 0.35, 3.2, 20], "900 K": [0.027, 0.27, 2.5, 19]}, "second": {"300 K": [0.015, 0.14, 1.3, 12], "600 K": [0.012, 0.12, 1.2, 11], "900 K": [0.012, 0.12, 1.1, 11]}, "third": {"300 K": [0.014, 0.14, 1.3, 10], "600 K": [0.012, 0.12, 1.2, 11], "900 K": [0.011, 0.11, 1.1, 10]}}, "undoped_seebeck_coefficient_microvolt_per_K": {"900 K": -72}, "undoped_seebeck_coefficient_with_scattering_by_density_of_states_microvolt_per_K": {"900 K": -477}, "undoped_seebeck_coefficient_by_axis_microvolt_per_K": {"best conducting": {"900 K": -51}, "second": {"900 K": -195}, "third": {"900 K": 21}}, "undoped_conductivity_over_relaxation_time_1e18_per_ohm_m_s": {"900 K": 0.00016}, "undoped_conductivity_over_relaxation_time_by_axis_1e18_per_ohm_m_s": {"best conducting": {"900 K": 0.00022}, "second": {"900 K": 0.00013}, "third": {"900 K": 0.00012}}, "undoped_carriers_of_each_sign_per_cm3": {"900 K": 5100000000000000.0}, "fermi_level_above_the_conduction_band_bottom_eV": {"300 K": [-0.08, -0.02, 0.05, 0.2], "600 K": [-0.25, -0.12, 0.0, 0.19], "900 K": [-0.43, -0.25, -0.07, 0.16]}, "conductivity_mass_in_electron_masses": {"300 K": [0.99, 1.0, 1.2, 2.0], "600 K": [1.4, 1.4, 1.5, 2.0], "900 K": [1.7, 1.7, 1.8, 2.1]}, "seebeck_mass_in_electron_masses": {"300 K": [1.1, 1.1, 1.3, 2.0], "600 K": [1.5, 1.5, 1.6, 1.9], "900 K": [1.7, 1.7, 1.7, 1.9]}, "highest_power_factor_over_relaxation_time_1e10_W_per_m_K2_s": {"300 K": 5.3, "600 K": 16, "900 K": 28}, "doping_at_that_power_factor_per_cm3": {"300 K": 2e+20, "600 K": 7e+20, "900 K": 1e+21}, "seebeck_coefficient_at_that_power_factor_microvolt_per_K": {"300 K": -104, "600 K": -124, "900 K": -143}, "gap_of_these_bands_eV": 1.76}, "ground_state": {"method": "r²SCAN+rVV10", "program": "dft", "energy_above_hull_meV_per_atom": 34, "magnetic_order": "none"}, "notes_on_the_results": {"notes": ["The bands have a gap of 1.76 eV, against a gap of 1.79 eV without spin–orbit coupling.", "The sums count the calculated bands' states within 1.2 eV of the band edges, with BoltzTraP2's limit on the Fermi function's argument (fd._FD_XMAX) set to 60. For the second set, our script finds the mean squared velocity at each energy in bins of 0.005 meV, on up to eight randomly shifted k-meshes.", "BoltzTraP2 interpolated the bands from 1,612 k-points that symmetry leaves distinct, and misses further points near the edges by about 1 meV. The crystal's lattice planes lie up to 12.5 Å apart, so each k-point near a band edge was put on a line of 16 across the zone, at right angles to those planes. As a check, the sums were repeated with lines of half as many, and with a Fourier series that is smoother from one line to the next, each time with other random shifts. That changes the given tables of Seebeck coefficients and conductivities by 5% or less, with a coefficient's size taken as at least 86 μV/K and at most 500.", "The undoped values hang on the gap, and the coefficient above all on the assumption that electrons and holes have the same relaxation time. At 900 K they hold only for a perfect crystal, since a real one's defects can outnumber so few carriers. At 300 and 600 K so few carriers cross the gap that they aren't given.", "The highest power factor is sought among the dopings of 10¹⁷ to 10²¹ per cm³ that give the coefficient the carriers' own sign, and leave the Fermi level within 0.5 eV of the gap. At 900 K it is still rising at one of those limits.", "The remaining notes are on the crystal's structure and ground state.", "The crystal lies 34 meV per atom above another structure of this formula, one from the Materials Project in space group Pnma, whose strongest bonds, judged by their lengths, form chains."]}, "run_times": {"this_property": ["r²SCAN single point (20 atoms, 20 k-points): 14 s on 4 vCPUs (AMD EPYC).", "r²SCAN single point (20 atoms, 84 k-points): 14 s on 16 vCPUs (AMD EPYC).", "r²SCAN single point with band energies, 3 runs (20 atoms, 20 k-points): from 7 s (bands at 17 k-points) to 15 s (bands at 71 k-points) on 16 vCPUs (AMD EPYC), summing to 30 s.", "r²SCAN+SOC single point with band energies, 3 runs (20 atoms, 20 k-points): from 29 s (bands at 30 k-points) to 2.7 min (bands at 180 k-points) on 16 vCPUs (AMD EPYC), summing to 5.0 min.", "r²SCAN+SOC single point with band energies, 7 runs (20 atoms, 20 k-points): from 2.0 min to 7.9 min (both of those: bands at 182 k-points) on 16 vCPUs (Intel Xeon), summing to 23 min.", "BoltzTraP2, band interpolation and Boltzmann transport, 3 runs (20 atoms, 20 bands): from 27 s to 60 s (both of those: 1,612 irreducible k-points) on 4 vCPUs, summing to 2.1 min.", "Together these used 7.9 vCPU-hours."]}}